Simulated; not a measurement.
{"formula": "Y4Sb2AsSe", "space_group": "P2/m", "property": "electric field gradients and quadrupole couplings", "method": {"name": "r²SCAN+rVV10", "program": "dft", "known_error": "In our tests on 74 crystals, 83 quadrupole couplings of various elements lay typically 10% from the measured ones, and within 25% four times in five, though small ones can be far off."}, "notes": ["The gradients are for atoms at rest. Vzz is the tensor's principal value of largest size. A coupling is the size of eQVzz/h, for the isotope's tabulated quadrupole moment Q (Stone, IAEA, INDC(NDS)-0833, 2021). A site's number counts its element's sites in the structure's order.", "Spin–orbit coupling is left out, which can move the gradients at and beside Sb. In our tests it moved some heavy elements' by next to nothing, and Bi's in Bi₂Se₃ by over half."], "caution": "Some of these results are doubtful; see the notes after them.", "structure": {"cell": {"a": 7.319, "b": 4.223, "c": 7.333, "beta": 109.36}, "sites": [["Y", "2m", 0.2405, 0, 0.7358], ["Y", "2n", 0.2484, 0.5, 0.2608], ["Sb", "1a", 0, 0, 0], ["Sb", "1e", 0.5, 0.5, 0], ["As", "1f", 0, 0.5, 0.5], ["Se", "1g", 0.5, 0, 0.5]], "relaxed_in": "r²SCAN+rVV10", "starting_structure": "a calculated one from the Alexandria database"}, "values": {"sites": {"Y1": {"Vzz_1e21_V_per_m2": 2.68, "asymmetry": 0.05}, "Y2": {"Vzz_1e21_V_per_m2": -2.78, "asymmetry": 0.2}, "Sb1": {"Vzz_1e21_V_per_m2": 1.72, "asymmetry": 0.33, "isotope": "121Sb", "quadrupole_coupling_size_MHz": 22.6, "highest_NQR_line_MHz": 6.66}, "Sb2": {"Vzz_1e21_V_per_m2": 2.36, "asymmetry": 0.12, "isotope": "121Sb", "quadrupole_coupling_size_MHz": 30.9, "highest_NQR_line_MHz": 9.25}, "As": {"Vzz_1e21_V_per_m2": -1.6, "asymmetry": 0.81, "Vzz_axis": "at 58° to its shortest bond (to Y)", "isotope": "75As", "quadrupole_coupling_size_MHz": 12.0, "highest_NQR_line_MHz": 6.63}, "Se": {"Vzz_1e21_V_per_m2": -2.4, "asymmetry": 0.63}}}, "ground_state": {"method": "r²SCAN+rVV10", "program": "dft", "energy_above_hull_meV_per_atom": 23, "magnetic_order": "none"}, "notes_on_the_results": {"notes": ["By Löwdin's projections, As's p orbital along the axis of Vzz holds 1.37 electrons, and the two across it 1.36 each on average. These counts move charge from anions to cations, so they compare only between sites with like neighbours, and to about 0.03 electron. In our tests an imbalance of under 0.2 electron followed the gradient poorly.", "At Y1, Y2, Sb1, Sb2 and Se, a coarser mesh of k-points may change the gradient by up to a quarter, or by 0.04 × 10²¹ V/m² where it is small.", "Where the asymmetry is near 1, Vzz's sign and axis say little."]}, "run_times": {"this_property": ["r²SCAN+rVV10 single point with electric field gradients, 2 runs (8 atoms): 20 s (864 k-points) and 35 s (1,936 k-points) on 16 vCPUs (AMD EPYC).", "r²SCAN+rVV10 single point (8 atoms, 420 k-points): 16 s on 16 vCPUs (AMD EPYC).", "Together these used 19 vCPU-minutes."]}}